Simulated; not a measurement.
{"formula": "Rb2FeCrF6", "space_group": "I4/mmm", "property": "band gap", "method": {"name": "HSE06, without phonons or spin–orbit coupling", "program": "dft", "known_error": "In our tests on 44 magnetic insulators of 3d metals, HSE06 missed the measured gap, mostly an edge of absorption, by 0.7 eV on average, and was usually too wide."}, "notes": ["Whether the gap is direct is judged in the zone of the magnetic cell, which is twice as large as the crystal's primitive cell and folds its bands.", "Excitations within a partly filled d shell can absorb light far below this gap.", "The remaining notes are on the crystal's structure and ground state.", "r²SCAN+U can choose the wrong magnetic order, or give one to a crystal that really has none."], "caution": "The crystal's structure or ground state is in some doubt; see the notes after the results.", "structure": {"cell": {"a": 5.853, "c": 8.81}, "sites": [["Rb", "4d", 0, 0.5, 0.25], ["Fe", "2a", 0, 0, 0], ["Cr", "2b", 0, 0, 0.5], ["F", "4e", 0, 0, 0.2232], ["F", "8h", 0.2595, 0.2595, 0]], "relaxed_in": "r²SCAN+U (U = 2.5 eV on Fe and 1 eV on Cr)", "starting_structure": "a calculated one from the Alexandria database"}, "values": {"band_gap_eV": 4.12, "gap_type": "indirect", "least_direct_gap_eV": 4.31, "sizes_of_the_largest_moments_within_atomic_spheres_μB": {"Fe": 3.41, "Cr": 3.14}}, "ground_state": {"method": "r²SCAN+U", "program": "dft", "energy_above_hull_meV_per_atom": 49, "band_gap_eV": 2.38, "magnetic_order": "antiferromagnetic"}, "notes_on_the_results": {"notes": ["The remaining notes are on the crystal's structure and ground state.", "The lowest calculated mixture of competing phases rests on the fitted energy of Fe, with which that metal's compounds are usually off by 0.1 eV for each of its atoms, and seldom by over 0.3. Alloys and other metal-rich compounds of Fe are left out in r²SCAN+U, and one of them might lower the mixture."]}, "run_times": {"this_property": ["HSE06 single point (20 atoms, 32 k-points, spin-polarised): 38 s on 16 vCPUs (Intel Xeon)."]}}